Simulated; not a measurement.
{"property": "core-level binding energies and their shifts (XPS)", "surface": "bare Cu(111)", "species": "GaMe (methylgallium), adsorbed whole. Its Ga is bonded to 3 Cu of the surface, in a hollow with no atom of the next layer beneath it.", "structure_from": "r²SCAN+rVV10 in our DFT code relaxed it, after a search with a learned potential. It's the lowest structure found in which the adsorbate stays whole, and its reactions, which may lead lower, weren't searched for. In that functional it lies at -2.80 eV from the clean slab and the free adsorbate.", "series": ["Core levels after adsorption of GaMe on the metals, nitrides and oxides that meet in selective deposition, changing the surface"], "slab": "The slab was cut from the bulk crystal, with 4 atomic layers. The lowest 2 are held at the bulk's places. Here its cell has 64 Cu, Ga, C and 3 H in all, on 0.88 nm², which makes 1.14 of the added species per nm².", "definition": "A binding energy is the energy that takes one electron out of that atom's core shell, with the other electrons relaxed and the nuclei held, as in the main line of an X-ray photoelectron spectrum (XPS). It counts from the Fermi level. For a shift from a gas, the clean face's work function is added. A shift is this line less the other, so that a positive one is a higher binding energy. Its initial-state part is the change in the depth of the shell's Kohn–Sham level without a hole, and its final-state part is the rest, which is negative where the hole is better screened. Satellites, multiplets and vibrations are left out.", "method": "Plane-wave PAW DFT in VASP 6.6.1, in r²SCAN, RPBE and PBEsol, all on that one structure, with a cutoff of 450 eV, real-space projectors, Gaussian smearing of 0.15 eV, a shifted 4×4 mesh, and the Coulomb kernel cut off across the vacuum. The PAW files are Cu, Ga_d, C and H. Each energy is the difference of two self-consistent total energies, with and without the hole (ΔSCF). The hole is spherical and has no spin, and the rest of the core is frozen. The runs have no spin. The electron goes to the Fermi level. Our own classical correction, for a charge and its mirror image with the calculated dipole, takes out the repulsion of the hole's periodic images. Charges are Bader's, from critic2, and count the hole's own. They're only a rough guide to a shift, since a hole makes its atom's basin swell, and the border between two atoms of one element moves easily. So a species' gain of Bader electrons overstates what the hole draws from the slab, most of all where its atom is bonded to the surface. A bond here is a distance within about 0.4 Å of the sum of two covalent radii.", "scale": "The calculation gives only differences, so each functional is made to match one measured line of each element, which no shift depends on: Ga 2p3/2 at 1116.4 eV from the Fermi level in gallium (as given by the X-Ray Data Booklet); C 1s at 290.84 eV in CH4 gas (as given by Wang and Chong, 2025); Cu 2p3/2 at 932.7 eV from the Fermi level in copper (as given by the X-Ray Data Booklet).", "known_errors": "Our lab check was on faces of metals, clean and with atoms or small molecules. r²SCAN missed 19 measured shifts of the substrate's own top atoms by 0.07 eV on average, or 20% of their mean size (RPBE by 0.06 eV and PBEsol by 0.06 eV), and by 0.1 at most, and had the right sign in 15 of the 15 of 0.2 eV or more. It missed 34 binding energies by 0.20 eV on average, or 0.05% (RPBE by 0.26 eV and PBEsol by 0.27 eV), and by 0.7 at most. In a change of those from one species or surface to another it missed by 0.29 eV, or 23% of the changes' mean size. That met our own marks. It had no case like this one, with such a species on this sort of substrate, so these values' errors may be larger. The scale of Ga is set in a metallic crystal, and carries over to other materials less well. On such scales r²SCAN's binding energies of gases were off from measurements by -0.1 to +0.1 eV for Sn, -1.2 to -0.3 eV for Ti, -1.1 to -0.3 eV for Cr, +0.3 to +0.4 eV for Fe and +0.2 to +0.9 eV for Co (at most 0.3%), and no other element was tested. A distance between such a line and another element's has that error too, and shifts between like compounds should be surer. On the molecules by which we chose the PAW files, r²SCAN's shifts differed on average from those of all-electron PySCF, whose whole core relaxes, by 0.04 eV for Ga (2%; 4 molecules; 0.29 eV in the final-state part alone), 0.05 eV for C (1%; 10 molecules; 0.03 eV in the final-state part alone) and 0.09 eV for Cu (16%; 3 molecules; 0.10 eV in the final-state part alone). In tests on Al, Cu or Ru, a line moved by 0.02 eV on average and 0.07 at most with the holes twice as far apart, at the same coverage (6 holes, in PBEsol); by 0.01 eV on average and 0.02 at most with a finer k-mesh (6 holes, in PBEsol); by 0.04 eV on average and 0.14 at most with a cutoff of 600 eV and exact projectors (6 holes, in r²SCAN). At the top of a tall species the holes' distance moved one by 0.11 eV. No thicker slab of a metal was tested. No shift of a surface species from a free molecule was checked against measurements, and such a one also has the error of the face's vacuum level. The lines are for this coverage, and include the field of the species in the other cells. In three PBEsol tests outside metals, a quarter of the coverage moved a line by 0.14 to 0.37 eV, or 14 to 27% of the species' change to the vacuum level. A line also depends on its structure: bonds 0.02 Å shorter moved one molecule's Hf 4f by 0.22 eV.", "substrate": {"about": "Its own lines are of a hole in a supercell of 64 atoms of the bulk crystal, at the slab's calculated lattice. The scales' crystals have lattices of their own, so even a pure metal's line can differ a little from the one that sets its scale.", "binding_energy_eV": {"Cu 2p3/2": {"r²SCAN": 932.8, "RPBE": 932.81, "PBEsol": 932.81}}, "clean_face's_work_function_eV": {"r²SCAN": 4.85, "RPBE": 4.61, "PBEsol": 4.92}, "work_function_with_the_species_in_r²SCAN_eV": 4.33}, "lines": [{"line": "Ga 2p3/2", "atom": "Ga1", "which_is": "Ga in GaMe, bonded to C, and to 3 Cu of the surface", "atoms_like_it_with_itself": 1, "bond_lengths_ang": {"C": [1.94], "surface Cu": [2.39, 2.4, 2.41]}, "height_over_the_clean_face's_outermost_heavy_atom_ang": 1.9, "binding_energy_eV": {"r²SCAN": 1116.54, "RPBE": 1116.57, "PBEsol": 1116.56}, "shifts": [{"from": "free GaMe's Ga bonded to C", "eV": {"r²SCAN": -2.95, "RPBE": -3.02, "PBEsol": -2.81}, "initial-state_part_in_r²SCAN_eV": 1.25, "final-state_part_in_r²SCAN_eV": -4.2}], "in_r²SCAN": {"bader_charge_without_and_with_the_hole_e": [0.66, 0.47], "species'_gain_of_bader_electrons_with_the_hole": 1.14, "correction_for_the_hole's_images_already_included_eV": 0.0}}, {"line": "C 1s", "atom": "C2", "which_is": "C in GaMe, bonded to 3 H and Ga", "atoms_like_it_with_itself": 1, "bond_lengths_ang": {"H": [1.09, 1.09, 1.09], "Ga": [1.94]}, "height_over_the_clean_face's_outermost_heavy_atom_ang": 3.8, "doubt": "With a hole in every cell the work function is under 2 eV, so the species probably draws too many electrons. In one such test, putting the holes twice as far apart cut those by 30%, and the line by 0.11 eV.", "binding_energy_eV": {"r²SCAN": 283.84, "RPBE": 283.96, "PBEsol": 283.94}, "shifts": [{"from": "free GaMe's C bonded to 3 H and Ga", "eV": {"r²SCAN": -0.6, "RPBE": -0.68, "PBEsol": -0.53}, "initial-state_part_in_r²SCAN_eV": 1.49, "final-state_part_in_r²SCAN_eV": -2.09}], "in_r²SCAN": {"bader_charge_without_and_with_the_hole_e": [-0.4, -1.21], "species'_gain_of_bader_electrons_with_the_hole": 0.77, "correction_for_the_hole's_images_already_included_eV": -0.2}}, {"line": "Cu 2p3/2", "atom": "Cu3", "which_is": "surface Cu bonded to 9 Cu, and to Ga of the species", "atoms_like_it_with_itself": 3, "bond_lengths_ang": {"Cu": "2.49 to 2.56", "species Ga": [2.4]}, "height_over_the_clean_face's_outermost_heavy_atom_ang": 0.0, "binding_energy_eV": {"r²SCAN": 932.9, "RPBE": 932.91, "PBEsol": 932.91}, "shifts": [{"from": "the substrate's own line", "eV": {"r²SCAN": 0.1, "RPBE": 0.1, "PBEsol": 0.1}, "initial-state_part_in_r²SCAN_eV": 0.13, "final-state_part_in_r²SCAN_eV": -0.03}], "in_r²SCAN": {"bader_charge_without_and_with_the_hole_e": [-0.11, 0.39], "correction_for_the_hole's_images_already_included_eV": 0.0}}], "agreement_of_the_functionals": {"shifts_whose_sign_they_agree_on": 2, "shifts_whose_sign_they_disagree_on": 0, "other_shifts_within_0.1_eV_of_zero_in_one_or_more": 1, "their_mean_span": "0.12 eV, or 10% of the shifts' mean size"}, "clean_face's_top_atoms'_binding_energies_in_r²SCAN_eV": ["Cu bonded to 9 Cu, 0.0 Å deep: 932.48", "Cu bonded to 12 Cu, 2.0 Å deep: 932.77"], "structure": {"about": "In Å, with z along the outward normal. The atoms with lines are numbered, and the rest of the species and the slab's nearest atoms follow.", "cell_ang": [[10.07, 0.0, 0.0], [-5.035, 8.721, 0.0], [0.0, 0.0, 21.0]], "atoms": ["Ga1 0.00 0.00 0.00", "C2 -0.02 0.00 1.94", "Cu3 1.26 0.76 -1.89", "H 0.91 0.42 2.32", "H -0.86 0.60 2.30", "H -0.13 -1.02 2.31", "Cu -0.02 -1.46 -1.90", "Cu -1.30 0.75 -1.89", "Cu 2.50 1.47 -3.93", "Cu 3.76 0.75 -1.89", "Cu 2.50 2.93 -1.88", "Cu -0.01 1.47 -3.94", "Cu 2.49 -1.43 -1.86", "Cu -0.02 2.92 -1.87", "Cu 1.25 -0.71 -3.94", "Cu -2.53 -1.43 -1.87", "Cu 1.25 3.65 -3.92", "Cu 3.76 -0.71 -3.92", "Cu -1.27 -0.71 -3.94"]}, "run_times": ["the ground state of a slab in VASP, in PBEsol and then RPBE and then r²SCAN (69 atoms): 1,732 s on 16 vCPUs (AMD EPYC).", "a core hole of a slab in VASP, in PBEsol and then RPBE and then r²SCAN, 3 runs (69 atoms): 1,368 to 1,558 s each on 16 vCPUs (AMD EPYC)."]}